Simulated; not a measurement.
{"property": "capture of carriers at a defect's level", "host": "wurtzite AlN", "formula": "AlN", "space_group": "P6_3mc", "defect": "Ir on a site of Al", "symbol": "Ir_Al", "level": "(-2/-3)", "series": ["Capture at the levels of Ir_Al in wurtzite AlN", "Capture at the (-2/-3) level of Ir_Al in wurtzite AlN, alone and with a neighbouring defect", "Capture at the (-2/-3) level of defects on a site of Al in wurtzite AlN", "Capture at the (-2/-3) level of Ir on a cation's site, in several hosts"], "method": "Every value is calculated by DFT, and not measured, in our plane-wave PAW DFT code. Each is under its method's name: the screened hybrid HSE06; DD-r²SCAN, which is r²SCAN with a share of 1/ε∞ = 0.236 of unscreened exact exchange; the middle-range hybrid HISS; or plain r²SCAN, whose gap is too narrow. The cell has 160 sites, on r²SCAN's lattice, with one mean-value k-point and smooth cutoffs centred on 480 eV (HSE06 and HISS) and 570 eV (DD-r²SCAN and r²SCAN). Each charge's start came from a search of many sites, shapes and spins in r²SCAN and HSE06. HSE06 relaxed those starts. To find two states that a downhill path joins, one charge's structure is then given the other charge and relaxed. Each method relaxed both states at those spins, and followed each along the line through the minima, with closed shells kept unpolarised. Lower electronic states were searched for at both minima's structures, and not at the other points. The points take a looser SCF tolerance than the default, which moved a test's energy by under 0.2 meV. Where the carrier leaves its orbital on the defect, the difference of the two curves is extended as a straight line. Levels have Kumagai and Oba's correction (Phys. Rev. B 89, 195205), and count from that method's own band edges. The ions beyond the cell are added, as a second vibration that a point charge displaces, to the relaxation energies, Huang–Rhys factors, light, barriers and cross-sections. Cross-sections follow Alkauskas, Yan and Van de Walle (Phys. Rev. B 90, 075202), on each method's anharmonic curves. All take HSE06's electron–phonon coupling with the bands within 26 meV of the edge, uncorrected for the cell's charge, and a point charge's Sommerfeld factor at HSE06's harmonic mean mass. That analysis is by our own code. There is no spin–orbit coupling, dispersion term, vibrational entropy or narrowing of the gap by vibrations.", "lab_check": {"result": "This kind missed most of the marks that were set before it was compared with measurements. Only its levels passed. The figures are HSE06's, mostly for Si, Ge and GaN, and no gate oxide or silicon nitride was checked.", "levels": "Passed in HSE06 and DD-r²SCAN, and missed in the other two. 55 of 57 were found, and missed by 0.13 eV on average (10% of the gap), and by up to 0.67. DD-r²SCAN's missed by 0.13, HISS's by 0.18 and r²SCAN's by 0.28. Differences within a host missed by 0.14 eV, which is 90% of their mean size, though those over 0.2 eV had the right sign in 93% of pairs. The only three in oxides (Ga₂O₃ and ZnO) were all about 0.4 eV too shallow (34 to 71% of their depth). HSE06's gaps of GaN and AlN are 8% too narrow, and the other hybrids' 5 to 16% too wide. Oxides' gaps may be further off.", "relaxation_energies": "Missed. 20 were too large by 0.17 eV on average (53% of the measured mean), as an offset and not a factor, and the other hybrids' were larger still. In GaN about 0.07 eV of that comes from how the measured ones are defined. Changes within a host were good to 28%, and those over 0.1 eV had the right sign in 96% of pairs. Ten phonon energies were 37% too low, largely as they leave out the ions beyond the cell.", "light": "Missed. All 16 energies were too low, by 0.45 eV on average (17%; DD-r²SCAN's missed by 12% and HISS's by 11%) and by up to 1.3 in ZnO, though changes over 0.2 eV within a host all had the right sign. Ten widths in GaN were within 11% on average, but their order was unreliable.", "cross_sections": "Missed badly. 30 of 44 got a value. The 16 that release under three times their relaxation energy were off by a median factor of 10, and by up to 10⁵. The other 14 were off by a median factor of about 6,000, and by up to 10¹⁰ or more, nearly all too low, as were all 7 at attractive centres.", "barriers": "Missed. The cross-sections' own had a value for only 11, which missed by 0.02 eV on average, or as much as their size. Of the 16 classical barriers on the curves, 8 were under 0.1 eV, and the rest were 0.12 to 2.3 eV. So a high barrier or a small cross-section here doesn't show that the real capture is slow."}, "known_error": "A random sample, of 69 levels of 25 defects, was repeated in HSE06 in a cell about twice as large, at one k-point. In gaps over 2 eV the levels moved by 0.3% of the gap on average, the relaxation energies by 1.5% of their mean and the barriers by 5% of theirs. In narrower gaps those were 1.3%, 7% and 27%, the last mostly in a few cases. Cross-sections typically moved under twofold, but at worst by over 10⁵ (in Ge). By the later, fuller set of those repeats, about one in nine distances between the minima, and one in seven Huang–Rhys factors, moved by 10% or more. Searching 26 crossings in all coordinates changed their barriers by about 20% of their mean, and lowered 5 by over 0.1 eV. In a small cell, VASP's HSE06 repeated 172 sums of the two relaxation energies to 0.3% of their mean in the wider gaps, and to 0.5% in the narrower. In one more it ended in another electronic state, and was 55% higher. A barrier that rests on an extended curve is rough. Searching 47 defects again, with three times the random moves, found a state that was over 0.1 eV lower at 5 of their 154 stable charges (3%), all in oxides.", "definitions": "Q is the mass-weighted distance along the straight line from the higher charge's minimum (x = 0) to the lower's (x = 1). A charge's relaxation energy is its energy at the other's structure above its own minimum. Its phonon energy is from the cell's curvature along Q about that minimum, and its Huang–Rhys factor counts the phonons in its relaxation. A barrier on the curves is the least classical energy at which the two states meet, with the carrier at its band's edge. Tunnelling or a crossing off the line can make a real activation energy far lower, and a repulsive centre's field adds to it. Marcus's is (released − λ)²/4λ, for the mean relaxation energy λ, where the two are within twofold. A capture is inverted if it releases more than the final charge's relaxation energy. Light's energies are vertical ones, between the level and that band's edge. They're given where they lie in the gap and both charges keep the carrier on the defect, and don't show that it glows. A width is at half height, for a Gaussian. It takes one vibration along the line for all those in the cell, and so is narrower than they would give wherever soft and stiff ones both take part. A cross-section is for direct capture by many phonons alone, into one final structure, and is the coefficient over √(3kT/m), with the density-of-states mass. It leaves out capture through excited or hydrogen-like states, other vibrations, Auger capture and light, so a real one can be far larger. The carrier is taken to be in its band, though many oxides trap holes by themselves. A host's atom between the sites, with an empty site beside it, has sometimes just swung aside by about 1 Å, with its bonds whole. A small v is a vacancy.", "notes_with_values_in_HSE06_unless_they_name_another_method": ["Some of these results are doubtful; see the notes after them."], "band_gap_eV": {"HSE06": 5.59, "DD-r²SCAN": 6.65, "HISS": 6.62, "r²SCAN": 4.91}, "level_above_valence_band_eV": {"HSE06": 5.11, "DD-r²SCAN": 5.73, "HISS": 5.78, "r²SCAN": 4.55}, "distance_between_the_minima_u½Å": {"HSE06": 3.49, "DD-r²SCAN": 3.78, "HISS": 3.77, "r²SCAN": 3.63}, "longest_move_of_an_atom_Å": {"HSE06": 0.22, "DD-r²SCAN": 0.24, "HISS": 0.24, "r²SCAN": 0.23}, "part_of_each_relaxation_energy_from_ions_beyond_the_cell_eV": 0.2, "states": [{"charge": -2, "net_spin_μB": 2, "structure_in_HSE06": "One Ir lies 0.48 Å from a 4-fold site of Al, with 4 N at 2.03 to 2.25 Å.", "relaxation_energy_eV": {"HSE06": 0.84, "DD-r²SCAN": 0.9, "HISS": 0.91, "r²SCAN": 0.84}, "phonon_energy_meV": {"HSE06": 22, "DD-r²SCAN": 21, "HISS": 21, "r²SCAN": 21}, "Huang_Rhys_factor": {"HSE06": 32.0, "DD-r²SCAN": 36.0, "HISS": 35.0, "r²SCAN": 33.0}}, {"charge": -3, "net_spin_μB": 1, "structure_in_HSE06": "One Ir lies 0.56 Å from a 4-fold site of Al, with 4 N at 2.07 to 2.55 Å and 2 Al at 2.58 to 2.60 Å. Of the host's other atoms, these have drawn together: Al–N from 3.08 to 2.19 Å.", "relaxation_energy_eV": {"HSE06": 0.74, "DD-r²SCAN": 0.8, "HISS": 0.82, "r²SCAN": 0.73}, "phonon_energy_meV": {"HSE06": 22, "DD-r²SCAN": 22, "HISS": 22, "r²SCAN": 21}, "Huang_Rhys_factor": {"HSE06": 26.0, "DD-r²SCAN": 29.0, "HISS": 29.0, "r²SCAN": 27.0}}], "electron_capture": {"reaction": "Ir_Al(-2) + e⁻ → Ir_Al(-3)", "centre": "repulsive", "energy_released_eV": {"HSE06": 0.49, "DD-r²SCAN": 0.91, "HISS": 0.84, "r²SCAN": 0.36}, "barrier_rests_on_an_extended_curve_in": "DD-r²SCAN and HISS", "barrier_on_the_curves_eV": {"HSE06": 0.03, "DD-r²SCAN": 0.0, "HISS": 0.0, "r²SCAN": 0.06}, "Marcus's_barrier_eV": {"HSE06": 0.03, "DD-r²SCAN": 0.0, "HISS": 0.0, "r²SCAN": 0.06}, "emitted_light_eV": {"DD-r²SCAN": 0.11}, "absorbed_light_that_frees_the_carrier_eV": {"HSE06": 1.33, "DD-r²SCAN": 1.82, "HISS": 1.75, "r²SCAN": 1.19}, "doubts_on_the_cross_section": "With the coupling at Ir_Al(-2) instead, HSE06 gives 3.2e-20 cm².", "direct_multiphonon_cross_section_at_300_K_cm²": {"HSE06": 4.5e-19, "DD-r²SCAN": 1.2e-18, "HISS": 1.2e-18, "r²SCAN": 1.3e-19}, "its_range_among_the_hybrids_in_decades": 0.4, "in_HSE06": {"coupling_eV_per_u½Å": 0.023, "coupling_taken_at": "Ir_Al(-3)", "Sommerfeld_factor_at_300_K": 0.00012, "coefficient_at_300_K_cm³_per_s": 9.6e-12, "cross_section_cm²": {"150 K": 2.9e-20, "450 K": 1.6e-18}, "its_activation_energy_near_300_K_eV": 0.09}}, "hole_capture": {"reaction": "Ir_Al(-3) + h⁺ → Ir_Al(-2)", "centre": "attractive", "energy_released_eV": {"HSE06": 5.11, "DD-r²SCAN": 5.73, "HISS": 5.78, "r²SCAN": 4.55}, "barrier_rests_on_an_extended_curve_in": "HSE06, DD-r²SCAN, HISS and r²SCAN", "barrier_on_the_curves_eV": {"HSE06": "over 2.5", "DD-r²SCAN": "over 2.5", "HISS": "over 2.5", "r²SCAN": "over 2.5"}, "Marcus's_barrier_eV": {"HSE06": "over 2.5", "DD-r²SCAN": "over 2.5", "HISS": "over 2.5", "r²SCAN": "over 2.5"}, "emitted_light_eV": {"HSE06": 4.26, "DD-r²SCAN": 4.83, "HISS": 4.87, "r²SCAN": 3.71}, "its_width_at_0_K_eV": {"HSE06": 0.44, "DD-r²SCAN": 0.45, "HISS": 0.45, "r²SCAN": 0.44}, "absorbed_light_that_frees_the_carrier_eV": {"DD-r²SCAN": 6.54, "HISS": 6.59}, "doubts_on_the_cross_section": "In HSE06 the capture releases over three times its relaxation energy, where one vibration gives far too little, and other routes usually take over. The coupling is that of one of several orbitals of nearly the same energy, so the carrier's own may differ. An attractive centre often captures much faster through its hydrogen-like states.", "direct_multiphonon_cross_section_at_300_K_cm²": {"HSE06": "under 1e-24", "DD-r²SCAN": "under 1e-24", "HISS": "under 1e-24", "r²SCAN": "under 1e-24"}, "in_HSE06": {"coupling_eV_per_u½Å": 0.033, "coupling_taken_at": "Ir_Al(-2)", "Sommerfeld_factor_at_300_K": 47.0}}, "agreement_between_methods": {"the_level_lies": {"in the gap's upper half": "HSE06, DD-r²SCAN, HISS and r²SCAN"}, "the_lower_barrier_on_the_curves_is": {"the electron's": "HSE06, DD-r²SCAN, HISS and r²SCAN"}, "the_electron's_capture_is": {"not inverted": "HSE06 and r²SCAN", "inverted": "DD-r²SCAN and HISS"}, "the_hole's_capture_is": {"inverted": "HSE06, DD-r²SCAN, HISS and r²SCAN"}, "range_of_λ_among_the_hybrids_as_percent_of_its_mean": 8}, "atoms_in_HSE06": {"orbital_that_takes_the_carrier": "By Löwdin's projections at x = 0.5 and one k-point, which can make like atoms differ, it has 64% on Ir1 (mostly d) and 7% on N2 (mostly p), and 1% on the half of the atoms that is furthest from the defect.", "bonds_and_near_distances_that_change_most_Å_from_-2_to_-3": ["N2–Ir1 2.253 → 2.547", "Al2–Ir1 2.760 → 2.583", "Al1–Ir1 2.759 → 2.603", "Al4–N1 2.322 → 2.190", "Al4–N6 1.998 → 2.064", "N5–Al3 1.925 → 1.988"], "columns": "atom | place at x = 0, in Å from the defect's middle | move to x = 1, in Å | moments at x = 0 and 1, in μB | Bader charges likewise", "nearest_atoms": ["Ir1 | 0.00 0.00 0.00 | -0.18 0.12 0.03 | 1.28 0.63 | 0.07 -0.50", "N1 | 0.00 0.00 2.03 | 0.08 -0.05 0.05 | 0.12 0.06 | -2.23 -2.26", "N2 | 1.66 -0.96 -1.18 | 0.10 -0.06 0.01 | 0.07 0.01 | -2.27 -2.36", "N3 | 0.00 1.92 -1.17 | 0.01 0.02 -0.04 | 0.07 0.04 | -2.26 -2.27", "N4 | -1.67 -0.96 -1.17 | -0.01 -0.02 -0.04 | 0.07 0.04 | -2.27 -2.28", "Al1 | -1.59 -0.92 2.06 | 0.03 0.04 -0.07 | 0.03 0.02 | 2.48 2.47", "Al2 | 0.00 1.84 2.06 | -0.03 -0.04 -0.07 | 0.03 0.03 | 2.48 2.47", "Al3 | -1.53 2.65 -0.47 | 0.01 -0.08 0.06 | 0.02 0.00 | 2.48 2.48", "Al4 | 0.00 0.00 4.35 | 0.02 -0.01 -0.09 | 0.00 0.00 | 2.49 2.50", "N5 | -1.57 4.48 -1.06 | 0.00 -0.03 0.02 | 0.00 0.00 | -2.48 -2.48", "N6 | 0.00 0.00 6.35 | 0.01 -0.01 -0.02 | 0.00 0.00 | -2.48 -2.47"]}, "curves_in_HSE06": {"columns": "x | Q in u½Å | the cell's energy in eV above its own minimum, of Ir_Al(-2) | of Ir_Al(-3). Brackets mark a point that the curve leaves out, as one charge's electrons are changing their state there or before it, and a dash one that wasn't obtained.", "points": ["-1.65 | -5.75 | 2.572 | –", "-1.28 | -4.47 | 1.445 | –", "-0.90 | -3.13 | 0.640 | –", "-0.46 | -1.61 | 0.154 | (0.904)", "0.00 | 0.00 | 0.000 | 0.542", "0.25 | 0.87 | 0.042 | 0.332", "0.50 | 1.75 | 0.164 | 0.158", "0.75 | 2.62 | 0.365 | 0.042", "1.00 | 3.49 | 0.645 | 0.000", "1.46 | 5.11 | 1.408 | 0.170", "1.85 | 6.48 | 2.365 | 0.629", "2.24 | 7.82 | (3.646) | 1.427", "2.62 | 9.15 | – | 2.626"]}, "host_crystal": {"primitive_cell_Å": ["3.1071 0.0000 0.0000", "-1.5536 2.6908 0.0000", "0.0000 0.0000 4.9789"], "supercell_matrix": [[-4, 0, 0], [1, -2, 2], [2, 5, 0]], "nearest_image_Å": 12.4, "means_over_directions_in_r²SCAN": {"optical_permittivity": 4.24, "static_permittivity": 8.23, "mean_longitudinal_optical_phonon_meV": 113}, "masses_of_one_band_and_valley_in_HSE06": {"electron": {"density_of_states": 0.3, "harmonic_mean": 0.3}, "hole": {"density_of_states": 1.6, "harmonic_mean": 0.64}}}, "notes_on_the_results": {"notes_with_values_in_HSE06_unless_they_name_another_method": ["This Ir_Al(-3) lies 0.04 eV above the lowest that was found at that charge. The level between the two charges' lowest states is at 5.07 eV from the valence band's edge.", "When the lowest Ir_Al(-3) was given a hole, it relaxed to a state 0.10 eV above the lowest Ir_Al(-2).", "In DD-r²SCAN and HISS the carrier changes its orbital on the defect between the minima. The curves keep to one orbital, so barriers beyond that change are less sure."]}, "run_times": ["HSE06 relaxation and search for lower electronic states in our DFT code, 4 runs (160 atoms): 23 to 32 s each on one H100.", "HSE06 in our DFT code: both charges' relaxations, the points of both curves, and the searches for lower electronic states (160 atoms): 179 s on one H100.", "HSE06 relaxation of the perfect supercell, and band edges in the primitive cell, in our DFT code (160 atoms): 16 s on one H200.", "HSE06 electron–phonon couplings with the band edges in our DFT code (160 atoms): 119 s on one H100.", "DD-r²SCAN in our DFT code: both charges' relaxations, the points of both curves, and the searches for lower electronic states (160 atoms): 283 s on one H100.", "DD-r²SCAN relaxation of the perfect supercell, and band edges in the primitive cell, in our DFT code (160 atoms): 19 s on one H100.", "HISS in our DFT code: both charges' relaxations, the points of both curves, and the searches for lower electronic states (160 atoms): 397 s on one H100.", "HISS relaxation of the perfect supercell, and band edges in the primitive cell, in our DFT code (160 atoms): 34 s on one H200.", "r²SCAN in our DFT code: both charges' relaxations, the points of both curves, and the searches for lower electronic states (160 atoms): 727 s on 32 vCPUs (AMD EPYC 9755).", "r²SCAN relaxation of the perfect supercell, and band edges in the primitive cell, in our DFT code (160 atoms): 27 s on 32 vCPUs (Intel Xeon)."]}